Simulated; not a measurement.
{"formula": "CsNb6S8", "space_group": "P-3", "property": "plasma frequency and Fermi velocity", "method": {"name": "r²SCAN", "program": "The DFT code and BoltzTraP2 26.3.1", "known_error": "In our tests on 28 metals, its plasma frequencies missed the measured ones by 13% in the median and were mostly too high, most of all in the magnets Fe and FeSn, at 1.7 and 2.6 times the measured."}, "notes": ["BoltzTraP2 interpolated the bands from 374 irreducible k-points. The sums over the Fermi surface are at 300 K, without spin–orbit coupling. The plasma frequency is Drude's, unscreened. All electrons are taken to have one mean free path λ, which isn't calculated. Correlations that make electrons heavier are left out."], "caution": "Some of these results are doubtful; see the notes after them.", "values": {"plasma_frequency_eV": 2.19, "rms_fermi_velocity_1e5_m_per_s": 5.07, "resistivity_times_mean_free_path_1e-16_ohm_m2": 52.9, "lowest_plasma_frequency_eV": 0.51, "highest_plasma_frequency_eV": 3.73, "resistivity_times_mean_free_path_along_best_axis_1e-16_ohm_m2": 18.3, "resistivity_times_mean_free_path_along_worst_axis_1e-16_ohm_m2": 958}, "structure": {"cell": {"a": 9.819, "c": 3.396}, "sites": [["Cs", "1a", 0, 0, 0], ["Nb", "6g", 0.1084, 0.4857, 0.2489], ["S", "2d", "1/3", "2/3", 0.7493], ["S", "6g", 0.0606, 0.7088, 0.2534]], "relaxed_in": "r²SCAN", "starting_structure": "a calculated one from the Materials Project"}, "ground_state": {"method": "r²SCAN", "program": "dft", "energy_above_hull_meV_per_atom": 0, "magnetic_order": "none"}, "notes_on_the_results": {"notes": ["The plasma frequency is 0.51 eV in the ab plane and 3.73 along c, with a root mean square of 2.19. On their own k-mesh, these sums have 0.14 states per eV and atom at the Fermi level.", "The resistivity times λ is 958 × 10⁻¹⁶ Ω m² in the ab plane and 18.3 along c, with a harmonic mean of 52.9.", "Its free electrons move almost only along one direction. Such a metal often opens a gap by a Peierls distortion, which needs a larger cell or less symmetry than the relaxation allows."]}, "run_times": {"this_property": ["r²SCAN single point with band energies, 5 runs (15 atoms, 192 k-points): from 14 s (bands at 64 k-points) to 28 s (bands at 374 k-points) on 16 vCPUs (Intel Xeon), summing to 1.7 min.", "BoltzTraP2, band interpolation and Boltzmann transport, 3 runs (15 atoms, 4 bands): from 3 s (146 irreducible k-points) to 4 s (374 irreducible k-points) on 4 vCPUs (AMD EPYC), summing to 11 s.", "Together these used 28 vCPU-minutes."]}}